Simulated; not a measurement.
{"formula": "Ti2GaC", "space_group": "P6_3/mmc", "property": "core-level shift in X-ray photoemission", "of": {"line": "Ga 2p", "reference": "gallium, in space group 64"}, "method": {"name": "r²SCAN without spin–orbit coupling, with a core electron lifted to the Fermi level on one atom in a supercell of 72 atoms, and the valence electrons relaxed (ΔSCF). Our own script subtracts the reference crystal's result", "program": "VASP 6.6.1", "known_error": "In our tests on 43 lines of metals it missed the measured shifts by 0.3 eV on average, and Pd's and Pt's in intermetallics were about 0.6 too high."}, "notes": ["A positive shift is a higher binding energy than the reference's. The initial-state part is from the level's depth in the ground state, and the screening part is positive where the hole is screened less well than in the reference. Satellites, vibrations and surfaces are left out.", "The level's depth is from the crystal's own cell, and the screening part from two runs of the supercell with the same settings, with the hole and without. There the hole's atom is a species of its own, and the others may have softer PAW files.", "The reference was calculated at its measured structure."], "values": {"binding_energy_from_the_fermi_level_eV": 1115.69, "binding_energy_shift_eV": -0.71, "initial_state_part_eV": -0.74, "screening_part_eV": 0.03, "counted_from": "the Fermi level", "reference_counted_from": "the Fermi level"}, "structure": {"cell": {"a": 3.068, "c": 13.357}, "sites": [["Ti", "4f", "1/3", "2/3", 0.5855], ["Ga", "2c", "1/3", "2/3", 0.25], ["C", "2a", 0, 0, 0]], "relaxed_in": "r²SCAN", "starting_structure": "a calculated one from the Materials Project"}, "ground_state": {"method": "r²SCAN", "program": "our DFT code", "energy_above_hull_meV_per_atom": 0, "magnetic_order": "none"}, "run_times": {"this_property": ["VASP, r²SCAN ground state with its core levels, 2 runs: 90 s (8 atoms, 1,024 k-points) and 2.0 min (4 atoms, 2,700 k-points) on 16 vCPUs (AMD EPYC).", "VASP, r²SCAN ΔSCF core-level binding energy from a ground state and a core-hole run, 2 runs: 2.7 min (32 atoms, 36 k-points) and 7.1 min (72 atoms, 48 k-points) on 16 vCPUs (AMD EPYC).", "Together these used 3.5 vCPU-hours.", "Its runs, timed or not, include those on its reference."]}}